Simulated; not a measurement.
{"formula": "GdHI2", "space_group": "P6_3/mmc", "property": "band gap", "method": {"name": "HSE06, without phonons or spin–orbit coupling, but for the values that name the coupling", "program": "dft", "known_error": "In our tests on 150 semiconductors to which it gave 1 to 4 eV, HSE06 missed the measured gap by 0.3 eV on average, and was up to about 1 eV too narrow in ionic ones."}, "notes": ["Whether the gap is direct is judged in the zone of the magnetic cell, which is 4 times as large as the crystal's primitive cell and folds its bands.", "That is with the moments along c, and is only an estimate, since a magnet's band edges may be other states in the two methods.", "The remaining notes are on the crystal's structure and ground state.", "r²SCAN+rVV10 can choose the wrong magnetic order, or give one to a crystal that really has none."], "caution": "The crystal's structure or ground state is in some doubt; see the notes after the results.", "structure": {"cell": {"a": 4.02, "c": 15.451}, "sites": [["Gd", "2b", 0, 0, 0.25], ["H", "2c", "1/3", "2/3", 0.25], ["I", "4f", "1/3", "2/3", 0.6126]], "relaxed_in": "r²SCAN+rVV10", "starting_structure": "a calculated one from the Open Quantum Materials Database"}, "values": {"band_gap_eV": 3.7, "gap_type": "indirect", "least_direct_gap_eV": 3.84, "band_gap_with_spin_orbit_eV": 3.41}, "ground_state": {"method": "r²SCAN+rVV10", "program": "dft", "energy_above_hull_meV_per_atom": 0, "band_gap_eV": 2.72, "band_gap_with_spin_orbit_eV": 2.43, "magnetic_order": "antiferromagnetic"}, "notes_on_the_results": {"notes": ["The gap with spin–orbit coupling is HSE06's, less the 0.29 eV that the coupling takes from the gap in r²SCAN+rVV10 on this structure.", "The remaining notes are on the crystal's structure and ground state.", "The ground state's band edges weren't searched for again with spin–orbit coupling, so its gap with that may be too wide."]}, "run_times": {"this_property": ["HSE06 single point with band energies (32 atoms, 8 k-points, bands at 5 k-points, spin-polarised): 81 s on 32 vCPUs (AMD EPYC)."]}}